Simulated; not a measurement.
{"formula": "La3AuO6", "space_group": "P2/m", "property": "Mössbauer parameters", "of": {"nucleus": "197Au"}, "method": {"name": "r²SCAN", "program": "dft", "known_error": "Those of linear gold(I) were 11 to 38% too small, and those of square-planar gold(III) up to 1.9 mm/s off, most of all where the measured one is near zero."}, "notes": ["Spin–orbit coupling is left out, which can move the gradients at and beside Au. In our tests it moved some heavy elements' by next to nothing, and Bi's in Bi₂Se₃ by over half.", "The remaining notes are on the crystal's structure and ground state.", "In our tests on compounds of Rh, Ir, Pd, Pt or Au with oxygen or a halogen, the gap in r²SCAN was typically 30 to 50% narrower than HSE06's, which may itself be too wide."], "values": {"sites": {"Au": {"isomer_shift_mm_per_s": null, "quadrupole_splitting_mm_per_s": 1.94, "Vzz_1e21_V_per_m2": 18.3, "asymmetry": 0.13, "Vzz_axis": "at 87° to its shortest bond (to O)"}}}, "structure": {"cell": {"a": 3.993, "b": 5.75, "c": 6.979, "beta": 104.16}, "sites": [["La", "1a", 0, 0, 0], ["La", "2n", 0.3859, 0.5, 0.726], ["Au", "1c", 0, 0, 0.5], ["O", "2j", 0.5, 0.2537, 0], ["O", "4o", 0.1378, 0.2494, 0.3336]], "relaxed_in": "r²SCAN", "starting_structure": "a guess, made by putting other elements into another crystal's structure, and relaxing or resizing it with learned potentials"}, "ground_state": {"method": "r²SCAN", "program": "dft", "energy_above_hull_meV_per_atom": 0, "magnetic_order": "none"}, "notes_on_the_results": {"notes": ["The parameters are for atoms at rest. Velocities are for the γ ray of 77.3 keV. The splitting has the sign of eQVzz, for the ground level's tabulated quadrupole moment Q of +547 mb (Stone, IAEA, INDC(NDS)-0833, 2021).", "At Au the isomer shift comes out as +1.69 mm/s.", "By Löwdin's projections in the DFT code, Au's d orbitals hold 9.01 electrons, and dxy + dx²−y² − (dxz + dyz)/2 − dz² is −0.64, with z along the axis of Vzz. These counts move charge from anions to cations, so they compare only between sites with like neighbours, and to about 0.03 electron. A positive imbalance makes Vzz more positive, but uneven p orbitals, which aren't counted, often outweigh it.", "The isomer shift is against a source in Pt, from the density at the nucleus by a straight line that is fitted to the measured shifts of 12 sites. It misses those by nearly a fifth of their range, so the shift isn't given as a value."]}, "run_times": {"this_property": ["r²SCAN single point with electric field gradients (10 atoms, 256 k-points): 1.8 min on 4 vCPUs (Intel Xeon).", "r²SCAN single point (10 atoms, 256 k-points): 23 s on 4 vCPUs (AMD EPYC).", "Together these used 8.7 vCPU-minutes."]}}